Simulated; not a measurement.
{"material": "amorphous Ge₃₆Sb₃₂S₃₂", "family": "selector and phase-change alloys", "design": {"base": "Sb", "second": "S", "second_percent": 32, "third": "Ge", "third_percent": 36, "fourth": null, "fourth_percent": 0}, "nominal_atomic_percent": {"Ge": 36.0, "S": 32.0, "Sb": 32.0}, "method": "One cell of this glass, which learned potentials quenched from the melt and DFT then relaxed. One cell's values scatter about the glass's. The melts were cooled under a load, which was chosen to bring six trial glasses near their measured densities. So fast a quench leaves more disorder than a real glass has, and the composition may really crystallise or unmix. VASP then calculated the cells in r²SCAN+rVV10 at one k-point, without spin. A cell counts as relaxed if no force is over 0.15 eV/Å. A learned potential proposes how the ions follow a strain or a field, and directions in which it slides are pinned. That can leave one cell's modulus a fifth too high. The moduli are Voigt's averages, an upper bound. Neighbours are counted within 0.4 Å of the sum of their covalent radii but not across four-membered rings, and their means are over the atoms. The mean bond length averages each kind of bond's median. The formation energy is from the elements' crystals and molecules, whose runs had their own cutoff and k-meshes, with no correction. The electrons' responses are plain r²SCAN's. The spectrum is of independent electrons on a finer mesh, with the empty bands raised by HSE06's shift. Tauc's line is fitted where α is 100,000 to 400,000 per cm. The index is at 1550 nm, from that spectrum alone. The index leaves out the defects' absorption, below the Tauc gap or under 0.25 eV in r²SCAN. A nearly gapless cell's index can be a fifth from the others'.", "check_against_measurements": {"summary": "Against measurements on chalcogenide films and glasses, this method's mean error, and its root-mean-square error in a change, were: density 3% low and 4% (32 cases, and 1 with no value); Young's modulus 14% low and 20% (32 cases); index 7% high and 11% (18 cases); dielectric constant κ 4% high and 24% (8 cases, and 2 with no value); Tauc gap 22% low and 29% (27 cases). Over amorphous materials of all sorts, they were 1% high and 2% for 50 bond lengths, and 1% high and 13% for 53 coordination numbers. Between like materials the Tauc gap did no better than predicting no change. There were too few cases to judge dielectric constant κ. No formation energy or thermal conductivity was compared.", "properties": {"density": {"bar": "met", "least_change_taken_as_resolved": "10%"}, "Young's modulus": {"bar": "missed, with an error in a change of 20%, against a bar of 13% and 44% for predicting no change", "least_change_taken_as_resolved": "22%"}, "refractive index": {"bar": "missed, with an error in a change of 11%, against a bar of 3.5% and 22% for predicting no change", "least_change_taken_as_resolved": "13%"}, "mean bond length": {"bar": "missed, with an error in a change of 2.7% among films, against a bar of 2% and 22% for predicting no change", "least_change_taken_as_resolved": "4%"}, "mean coordination number": {"bar": "missed, with an error in a change of 13% (15% among films), against a bar of 10% and 69% for predicting no change", "least_change_taken_as_resolved": "17%"}}, "failed": {"Tauc gap, between like materials": "an error in a change of 29%, against a bar of 9% and 24% for predicting no change"}}, "atoms_in_the_cell": {"Ge": 36, "S": 32, "Sb": 32}, "density_g_per_cm3": 4.643, "youngs_modulus_gpa": 36.142, "mean_coordination": 3.14, "mean_bond_length_angstrom": 2.556, "formation_energy_ev_per_atom": -0.027, "refractive_index": 4.422, "bulk_modulus_gpa": 26.343, "shear_modulus_gpa": 14.214, "hse06_gap_between_levels_at_gamma_ev": 0.601, "failures": ["It gave no response to a field. The electrons didn't reach self-consistency."], "structure_from_the_learned_potential": {"cubic_cell_side_angstrom": 13.882, "positions_angstrom": {"Ge": [[0.441, 9.781, 8.481], [1.454, 5.83, 13.569], [10.747, 9.742, 8.13], [12.585, 1.897, 3.495], [3.521, 3.916, 2.734], [8.786, 11.687, 10.441], [3.216, 1.836, 5.57], [0.385, 9.492, 12.329], [10.528, 5.887, 2.267], [11.848, 2.225, 6.767], [9.56, 7.512, 12.598], [3.466, 11.575, 7.227], [12.729, 3.89, 5.124], [10.573, 8.871, 5.123], [11.669, 13.081, 12.73], [2.517, 2.345, 9.027], [6.448, 7.608, 4.016], [13.82, 1.124, 1.434], [10.95, 3.508, 13.376], [12.489, 7.794, 12.434], [12.82, 7.115, 3.07], [0.165, 12.003, 12.647], [3.121, 4.983, 11.969], [2.619, 7.22, 3.119], [6.442, 10.929, 5.267], [9.198, 4.098, 7.676], [2.524, 4.746, 9.592], [1.792, 8.287, 0.089], [6.169, 5.245, 8.894], [6.639, 12.216, 9.311], [9.919, 12.294, 0.532], [5.965, 3.278, 0.053], [3.954, 13.136, 3.128], [8.73, 6.512, 6.829], [7.775, 13.63, 0.793], [8.519, 10.874, 12.782]], "S": [[4.075, 6.01, 8.427], [7.594, 5.599, 3.918], [5.473, 2.717, 2.271], [7.63, 6.894, 8.894], [4.664, 1.49, 8.762], [3.162, 12.846, 1.002], [11.833, 4.185, 1.487], [12.969, 8.909, 4.583], [3.91, 5.923, 1.675], [7.769, 8.766, 12.338], [6.196, 4.269, 10.866], [8.85, 9.807, 9.194], [2.337, 0.764, 3.783], [12.351, 1.311, 13.494], [10.74, 10.924, 6.265], [13.326, 5.71, 12.525], [7.282, 11.455, 3.218], [7.376, 8.878, 5.721], [4.008, 8.518, 13.596], [8.863, 5.501, 13.242], [0.842, 5.826, 3.32], [9.611, 2.099, 6.684], [11.01, 8.348, 0.194], [1.477, 1.807, 7.07], [6.914, 3.654, 7.482], [12.363, 10.25, 9.554], [1.631, 9.03, 2.198], [10.925, 7.374, 10.858], [10.386, 1.677, 2.944], [11.377, 5.651, 4.549], [11.123, 11.839, 2.375], [10.903, 7.666, 7.238]], "Sb": [[2.318, 12.697, 10.809], [12.725, 0.032, 5.46], [6.615, 5.937, 0.455], [3.899, 10.227, 11.082], [1.052, 1.497, 11.061], [7.467, 8.492, 1.728], [0.742, 12.388, 1.423], [5.209, 13.872, 10.874], [0.808, 5.287, 6.386], [6.592, 3.533, 4.696], [8.409, 2.08, 13.618], [5.21, 10.051, 8.597], [4.095, 7.603, 5.251], [1.113, 12.347, 8.13], [6.164, 11.997, 13.249], [5.147, 10.104, 1.4], [6.668, 0.021, 3.234], [12.528, 2.821, 9.335], [13.838, 5.446, 9.091], [1.57, 3.3, 0.932], [10.646, 13.621, 10.272], [3.762, 10.798, 4.676], [7.493, 12.971, 6.828], [5.293, 6.486, 11.823], [0.823, 8.251, 6.223], [8.435, 1.573, 10.768], [10.026, 3.955, 10.236], [4.76, 13.822, 6.741], [3.924, 4.484, 5.4], [1.816, 8.414, 10.359], [10.163, 13.432, 4.125], [3.395, 2.454, 12.771]]}}, "structure_relaxed_by_dft": {"cubic_cell_side_angstrom": 13.917, "positions_angstrom": {"Ge": [[0.504, 9.82, 8.503], [1.379, 5.907, 13.693], [10.835, 9.751, 8.126], [12.667, 1.678, 3.357], [3.583, 4.028, 2.676], [8.83, 11.741, 10.45], [3.288, 1.953, 5.622], [0.356, 9.609, 12.367], [10.588, 5.778, 2.165], [11.871, 2.134, 6.722], [9.579, 7.595, 12.631], [3.606, 11.515, 7.496], [12.799, 3.709, 5.003], [10.718, 8.843, 5.11], [11.606, 13.011, 12.809], [2.639, 2.372, 9.102], [6.419, 7.719, 3.993], [0.072, 0.973, 1.288], [10.971, 3.254, 13.363], [12.526, 7.886, 12.477], [12.913, 7.107, 3.104], [0.097, 12.097, 12.619], [3.064, 5.125, 12.068], [2.669, 7.35, 3.102], [6.385, 10.983, 5.29], [9.277, 4.147, 7.639], [2.567, 4.77, 9.671], [1.791, 8.383, 0.059], [6.181, 5.263, 8.874], [6.632, 12.147, 9.351], [9.802, 12.396, 0.563], [5.904, 3.328, 0.024], [3.815, 13.266, 3.239], [8.784, 6.566, 6.803], [7.667, 13.709, 0.814], [8.542, 10.945, 12.767]], "S": [[4.088, 6.003, 8.384], [7.606, 5.716, 3.973], [5.415, 2.676, 2.205], [7.696, 6.866, 8.914], [4.761, 1.526, 8.688], [3.039, 12.799, 1.126], [11.873, 4.071, 1.421], [13.148, 8.893, 4.635], [4.007, 6.103, 1.718], [7.769, 8.842, 12.342], [6.137, 4.26, 10.835], [8.919, 9.867, 9.167], [2.254, 0.916, 3.863], [12.383, 1.215, 13.485], [10.841, 10.902, 6.249], [13.337, 5.794, 12.525], [7.158, 11.528, 3.228], [7.416, 8.997, 5.678], [4.041, 8.553, 13.653], [8.909, 5.566, 13.233], [0.938, 5.91, 3.464], [9.632, 2.12, 6.638], [11.025, 8.377, 0.234], [1.503, 1.991, 7.145], [6.956, 3.686, 7.431], [12.444, 10.244, 9.56], [1.65, 9.143, 2.172], [10.944, 7.558, 10.893], [10.431, 1.609, 2.899], [11.519, 5.552, 4.498], [10.94, 11.776, 2.412], [10.998, 7.66, 7.246]], "Sb": [[2.527, 12.729, 10.995], [12.722, 13.826, 5.407], [6.707, 5.97, 0.491], [3.995, 10.13, 11.054], [1.198, 1.475, 11.13], [7.472, 8.572, 1.66], [0.591, 12.217, 1.403], [5.282, 13.899, 10.888], [0.805, 5.062, 6.405], [6.574, 3.675, 4.778], [8.324, 2.072, 13.549], [5.4, 9.845, 8.691], [4.047, 7.775, 5.306], [1.273, 12.381, 8.329], [6.158, 12.074, 13.215], [5.116, 10.175, 1.371], [6.514, 0.061, 3.223], [12.54, 2.678, 9.322], [13.814, 5.292, 9.092], [1.417, 3.442, 1.146], [10.7, 13.649, 10.328], [3.686, 10.894, 4.85], [7.423, 12.979, 6.883], [5.343, 6.474, 11.892], [0.829, 8.102, 6.38], [8.514, 1.614, 10.676], [10.118, 3.989, 10.196], [4.711, 13.785, 6.743], [3.88, 4.664, 5.318], [1.804, 8.434, 10.431], [10.105, 13.435, 4.137], [3.233, 2.595, 12.954]]}}, "run_times": ["melt and quench on a learned NEP in LAMMPS, and an anneal on PET-MAD-S 1.6, 6 runs (100 atoms): 1,086 to 1,177 s each on 4 vCPUs (AMD EPYC).", "r²SCAN+rVV10 relaxation in VASP, 6 runs (100 atoms): 507 to 790 s each on 16 vCPUs (AMD EPYC, Intel Xeon).", "r²SCAN response to a field in VASP, with no result, 3 runs: 91 to 16,373 s each on 16 vCPUs (AMD EPYC).", "r²SCAN+rVV10 elastic constants in VASP, 6 runs (100 atoms): 599 to 1,449 s each on 16 vCPUs (AMD EPYC, Intel Xeon).", "HSE06 levels in VASP, 4 runs (100 atoms): 123 to 183 s each on 16 vCPUs (AMD EPYC).", "r²SCAN optical spectrum in VASP, 4 runs (100 atoms): 475 to 555 s each on 16 vCPUs (AMD EPYC, Intel Xeon).", "r²SCAN response to a field in VASP (100 atoms): 4,189 s on 16 vCPUs (AMD EPYC).", "r²SCAN+rVV10 force constants in VASP (100 atoms): 602 s on 16 vCPUs (Intel Xeon)."]}